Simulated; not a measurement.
{"formula": "Sc5Pb3", "space_group": "P6_3/mcm", "property": "relaxed structure and ground state", "method": {"name": "rVV10", "program": "VASP 6.6.1", "in_general": "The crystal is relaxed with density functional theory in VASP, a plane-wave PAW code, using rVV10, a nonlocal van der Waals functional, with spin. DFT starts from a learned potential's guess (PET-MAD or PET-OMat) where that lies near the starting structure, and from the starting structure too where the guess goes far. A few collinear magnetic orders are tried wherever a moment survives, and the relaxation keeps the starting symmetry unless such an order lowers it. All this is at 0 K, for perfectly ordered crystals, without zero-point energy, spin–orbit coupling or a Hubbard U. VASP gives the energies, forces and stresses, and our own optimiser moves the atoms and the cell, with the stress corrected for the finite cutoff."}, "structure": {"cell": {"a": 8.592, "c": 6.199}, "sites": [["Sc", "4d", "1/3", "2/3", 0], ["Sc", "6g", 0.2325, 0, 0.25], ["Pb", "6g", 0.6062, 0, 0.25]], "relaxed_in": "rVV10", "starting_structure": "a measured one from the Crystallography Open Database", "before_relaxation": {"space_group": "P6_3/mcm", "cell": {"a": 8.467, "c": 6.158}, "sites": [["Sc", "4d", "1/3", "2/3", 0], ["Sc", "6g", 0.24, 0, 0.25], ["Pb", "6g", 0.606, 0, 0.25]]}}, "values": {"volume_Å3_per_atom": 24.77, "density_g_per_cm3": 7.09, "formation_energy_eV_per_atom": -0.404, "band_gap_eV": 0.0, "magnetic_order": "none"}, "measured": ["Measured at an unlisted temperature: a = 8.467 Å and c = 6.158 Å (Jeitschko and Parthé, Acta Crystallographica 19, 275, 1965; COD 2310215). The relaxed volume is 3.7% larger. In the measured cell, the relaxed fractional coordinates put every atom within 0.07 Å of its measured place."], "notes_on_the_results": {"notes": ["Relaxed Sc₅Pb₃: space group P6_3/mcm, 16 atoms in the primitive cell, 24.77 Å³ per atom, 7.09 g/cm³", "Neighbours: Sc1 has 6 Pb at 3.06 Å and 8 Sc (2 at 3.10 and 6 at 3.72 Å). Sc2 has 5 Pb (2 at 2.95, 1 at 3.21 and 2 at 3.39 Å) and 10 Sc (2 at 3.46, 4 at 3.69 and 4 at 3.72 Å). Pb has 9 Sc at 2.95 to 3.39 Å and 2 Pb at 3.60 Å.", "Formation energy: −0.404 eV per atom, from hcp Sc (space group P6_3/mmc) and fcc Pb (space group Fm-3m).", "Magnetism: no moments. No lower state came from starting with parallel or opposed spins.", "Band gap (rVV10): none, so it is a metal. The density of states at the Fermi level, averaged over about 0.1 eV, is 0.71 per eV per atom."]}, "run_times": {"this_calculation": ["The learned potential PET-MAD, first guess at the structure, which DFT may not use (16 atoms): 13 s on 4 vCPUs (AMD EPYC).", "VASP, rVV10 single point, 10 runs (16 atoms): from 1.8 min (3×3×3 k-mesh, spin-polarised, light settings) to 7.7 min (80 k-points, spin-polarised, light settings) on 32 vCPUs, summing to 36 min.", "The learned potential PET-OMat, finite-difference Hessian to precondition DFT's relaxation (16 atoms): 10 s on 4 vCPUs (AMD EPYC).", "VASP, rVV10 relaxation (16 atoms, 80 k-points, 4 steps): 7.8 min on 32 vCPUs (AMD EPYC).", "VASP, rVV10 single point with band energies (16 atoms, 175 k-points, bands at 47 k-points): 9.6 min on 32 vCPUs (AMD EPYC).", "Together these used 29 vCPU-hours."]}}